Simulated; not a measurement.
{"formula": "Ni2CuZn4", "space_group": "I4/mmm", "property": "orbital make-up of the electronic states", "method": {"name": "r²SCAN, with Löwdin's projections of the states", "program": "our DFT code", "known_error": "In our tests on 61 crystals, our DFT code and VASP agreed within 0.05 eV on a centre and 1 point on a share nine times in ten, but another choice of orbitals often changes a share by 10 to 60% of itself, and typically moves a centre by 0.1 eV, or by 0.3 for an early metal's d and 0.7 for a metal's p."}, "notes": ["Our DFT code projects the states on free atoms' orbitals, made orthogonal by Löwdin's method, and our own script averages over energy, so counts and shares are approximate.", "A shell's centre is the mean energy of the middle 80% of its filled states, over all its element's atoms, and its marks are the means around their 10% and 90% points. Its count includes its share of the bonds, so a formally empty shell has one too.", "In our tests against measurement (in arXiv:1505.05245 and arXiv:2007.11150), r²SCAN put the d states of Zn and Cd 1.6 to 3.2 eV too high.", "Energies are from the Fermi level, and states are counted down to −12 eV, or −17 for Zn 3d. A shell may have gaps between its marks, so its centre is a mean and needn't be a level. Weight in a distant band can pull a mark far out, and the centre too.", "Densities of states are of both spins, and are converged to about 5%, except beside narrow peaks and in dips. Those at the Fermi level are averaged over about 0.1 eV, so beside a steep edge they take in its tail."], "caution": "Some of these results are doubtful; see the notes after them.", "values": {"filled_shells": {"Ni 3d": {"electrons_per_atom": 9.1, "centre_eV": -1.9, "lower_mark_eV": -3.3, "upper_mark_eV": -1.0}, "Cu 3d": {"electrons_per_atom": 9.8, "centre_eV": -3.67, "lower_mark_eV": -4.8, "upper_mark_eV": -2.5}, "Zn 3d": {"electrons_per_atom": 10.0, "centre_eV": -7.53, "lower_mark_eV": -8.0, "upper_mark_eV": -7.0}}, "states_at_the_fermi_level_per_eV_per_atom": 0.35, "mean_states_per_eV_per_atom_in_ranges_from_the_fermi_level": {"−1.5 to 0 eV": 0.62, "−0.3 to 0 eV": 0.36, "0 to 0.3 eV": 0.34, "0 to 1.5 eV": 0.33}, "shares_at_the_fermi_level_percent": {"Ni 3d": 37, "Cu 3d": 3, "Zn 3d": 1, "the rest": 59}, "states_at_the_fermi_level_per_eV_per_atom_of_its_element": {"Ni 3d": 0.46, "Cu 3d": 0.066, "Zn 3d": 0.008}}, "structure": {"cell": {"a": 5.773, "c": 5.512}, "sites": [["Ni", "4c", 0, 0.5, 0], ["Cu", "2a", 0, 0, 0], ["Zn", "8f", 0.25, 0.25, 0.25]], "relaxed_in": "r²SCAN", "starting_structure": "a calculated one from the Alexandria database"}, "ground_state": {"method": "r²SCAN", "program": "our DFT code", "energy_above_hull_meV_per_atom": 55, "magnetic_order": "none"}, "notes_on_the_results": {"notes": ["Within 1.5 eV of the Fermi level the density of states, per eV and atom and averaged over about 0.1 eV, is highest (1.49) at −1.40 eV. It stays above half of that from −2.68 to −1.12 eV, which reaches beyond those 1.5 eV. Within 1.5 eV of the Fermi level it is lowest (0.27) at the upper end of that range.", "The rest of the states lies in shells that aren't named, such as most elements' outer s, or in no orbital, as between the atoms. At the Fermi level it is so large that the named shells are a poor description. Most metals' empty p shells aren't projected on, so their neighbours' counts and shares take in part of that weight."]}, "run_times": {"this_property": ["Our DFT code, r²SCAN single point with density of states (7 atoms, 9×9×9 k-mesh, 17×17×17 k-mesh for the density of states): 16 s on 16 vCPUs (AMD EPYC)."]}}